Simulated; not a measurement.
{"series": "MoOCl4* → MoOCl3* + Cl* on Mo(110)", "what_changes": "the layer that covers the face", "about": "These values are gathered from the members' own records, and the series may have further members that aren't given here. A pair of members is compared in the methods that have both. The methods disagree on it if two put it in opposite orders, each by more than any stated margin, and it's otherwise too close to tell if one is within that margin. Signs are counted likewise. A percentage is null where the mean size is within the margin. Agreement between methods doesn't show that they're right.", "quantities": [{"quantity": "the top above the free molecule, in eV", "methods_and_checks": ["Plane-wave PAW DFT. rev-vdW-DF2 made the structures and vibrations, from starts that learned potentials proposed, and r²SCAN+rVV10, optB88-vdW and RPBE are single points on those structures. optB88-vdW is close kin to rev-vdW-DF2, so their agreement shows little. RPBE has no dispersion, so it binds large fragments too weakly, to the slab and to each other. A star marks what is adsorbed. Energies are electronic, with no zero-point energy unless they say so. PET-MAD ran with D3 dispersion. A covered cell keeps its whole layer, and no barrier to getting through that is counted. Against 15 barriers of small molecules on Ru, Rh, Ir and NiAl, derived from measurements (three are those of functionals that match molecular beams, one of them RPBE), the mean absolute error was 0.41 eV (46% of the mean size) in rev-vdW-DF2, 0.50 (55%) in r²SCAN+rVV10, 0.35 (39%) in optB88-vdW and 0.16 (18%) in RPBE. On average rev-vdW-DF2 put the 7 from the gas 0.56 eV (77%) too low, the 5 splittings on the surface 0.29 eV (31%) too low and the 3 recombinations 0.28 eV (22%) too high. In rev-vdW-DF2, 29 differences between them of over 0.2 eV (0.87 on average) were 58% off, and 86% had the right sign. So rev-vdW-DF2 missed our pass mark (0.2 eV and 25%, with differences under 50% off and 85% right in sign). RPBE met it. Trends between faces are barely tested. No measured case had a halogen, a precursor or a large ligand, or was on Mo or a silicide. That check is of clean faces. Among spectators only two values were checked, water's binding among O on Ru and CO's barrier to burning among O on Rh (with 0.44 of a layer, against the measured 0.5), and the mean absolute error was 0.18 eV (20% of the mean size) in rev-vdW-DF2, 0.33 (37%) in r²SCAN+rVV10, 0.18 (21%) in optB88-vdW and 0.27 (30%) in RPBE. These are too few for a pass."], "members": [{"member": "none", "note": "The saddle's mode hardly changes the reacting Mo–Cl distance, so it's mainly another motion, such as a turn, a slide or an approach to the slab.", "rev-vdW-DF2": -6.07, "r²SCAN+rVV10": -6.8, "optB88-vdW": -5.98, "RPBE": -3.89}, {"member": "C2H5*, 4 in the cell, or 3.6 a nm²", "note": "Its own record lists doubts. ", "rev-vdW-DF2": -5.48, "r²SCAN+rVV10": -6.05, "optB88-vdW": -5.66, "RPBE": -2.86}, {"member": "CO*, 6 in the cell, or 5.3 a nm²", "note": "On the lowest proposed path DFT found no saddle, and its start relaxed straight to the products. Its own record lists doubts.", "rev-vdW-DF2": -5.32, "r²SCAN+rVV10": -5.69, "optB88-vdW": -5.42, "RPBE": -3.19}, {"member": "Cl*, 6 in the cell, or 5.3 a nm²", "note": "Its own record lists doubts. ", "rev-vdW-DF2": -4.23, "optB88-vdW": -4.12, "RPBE": -1.42}, {"member": "H*, 6 in the cell, or 5.3 a nm²", "note": "On the lowest proposed path DFT found no saddle, and its start relaxed straight to the products. Its own record lists doubts.", "rev-vdW-DF2": -5.96, "r²SCAN+rVV10": -6.61, "optB88-vdW": -5.9, "RPBE": -3.72}, {"member": "NH*, 6 in the cell, or 5.3 a nm²", "note": "On the lowest proposed path DFT found no saddle, and its start relaxed straight to the products. Its own record lists doubts. ", "r²SCAN+rVV10": -6.39, "optB88-vdW": -5.59, "RPBE": -3.25}, {"member": "O*, 6 in the cell, or 5.3 a nm²", "note": "Its own record lists doubts. ", "rev-vdW-DF2": -4.95, "r²SCAN+rVV10": -5.65, "optB88-vdW": -4.81, "RPBE": -2.56}, {"member": "O*, 7 in the cell, or 6.2 a nm²", "note": "On the lowest proposed path DFT found no saddle, and its start relaxed straight to the products. Its own record lists doubts.", "r²SCAN+rVV10": -5.5, "optB88-vdW": -4.74, "RPBE": -2.45}, {"member": "CH3*, 8 in the cell, or 7.1 a nm²", "note": "Its own record lists doubts. ", "rev-vdW-DF2": -2.24, "r²SCAN+rVV10": -2.9, "optB88-vdW": -2.11, "RPBE": 0.96}, {"member": "Cl*, 9 in the cell, or 8.0 a nm²", "note": "On the lowest proposed path DFT couldn't converge this step's saddle, so the barrier is only an estimate, which may be too high or too low. Its own record lists doubts. ", "rev-vdW-DF2": -1.08, "r²SCAN+rVV10": -1.43, "optB88-vdW": -1.16, "RPBE": -0.09}, {"member": "CO*, 12 in the cell, or 10.7 a nm²", "note": "The Mo–Cl distance is already 3.10 Å in the minimum before this saddle, which is past what counts as a bond. Its own record lists doubts. ", "r²SCAN+rVV10": -2.0, "optB88-vdW": -1.47, "RPBE": 1.35}, {"member": "H*, 12 in the cell, or 10.7 a nm²", "note": "On the lowest proposed path DFT found no saddle, and its start relaxed straight to the products. Its own record lists doubts.", "rev-vdW-DF2": -4.68, "r²SCAN+rVV10": -5.37, "optB88-vdW": -4.6, "RPBE": -2.33}, {"member": "NH*, 12 in the cell, or 10.7 a nm²", "note": "Its own record lists doubts. ", "rev-vdW-DF2": -3.15, "r²SCAN+rVV10": -3.6, "optB88-vdW": -3.18, "RPBE": -0.76}, {"member": "O*, 12 in the cell, or 10.7 a nm²", "note": "Its own record lists doubts. ", "r²SCAN+rVV10": -2.94, "optB88-vdW": -2.42, "RPBE": -0.05}, {"member": "Si*, 12 in the cell, or 10.7 a nm²", "note": "Its own record lists doubts.", "rev-vdW-DF2": -2.29, "r²SCAN+rVV10": -3.14, "optB88-vdW": -2.37, "RPBE": -1.04}, {"member": "Al*, 16 in the cell, or 14.3 a nm²", "note": "Its own record lists doubts.", "rev-vdW-DF2": -3.99, "r²SCAN+rVV10": -4.62, "optB88-vdW": -4.08, "RPBE": -2.29}, {"member": "Zn*, 16 in the cell, or 14.3 a nm²", "note": "Its own record lists doubts.", "rev-vdW-DF2": -2.05, "r²SCAN+rVV10": -2.82, "optB88-vdW": -2.19, "RPBE": -0.49}, {"member": "B*, 26 in the cell, or 23.2 a nm²", "note": "Its own record lists doubts.", "rev-vdW-DF2": -1.8, "r²SCAN+rVV10": -2.12, "optB88-vdW": -1.91, "RPBE": -0.31}]}]}